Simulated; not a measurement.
{"material": "amorphous SiO₂/largely crystalline HfO₂ with an oxide layer of 50% Al and 50% Be, at 3.6×10¹⁴ cations/cm²", "family": "thinner and thicker dipole layers between amorphous silica and largely crystalline hafnia", "design": {"dopant": "Be", "codopant": "Al", "share": 50, "cations": 4}, "added_cations_1e14_per_cm2": {"Al": 1.81, "Be": 1.81}, "method": "Learned potentials made this structure. NEP89 quenched the two films, and PET-MAD relaxed them, and then, with every mass set to 25 u, melted the middle of the stack at 5000 K, held it at 3200 K for 4.5 ps, cooled it to 1400 K in 9 ps and then to 100 K, and relaxed it. r²SCAN at 500 eV (PAW, Γ point, dipole correction) then relaxed it for up to 12 steps, towards 0.12 eV/Å. Atoms tagged 0 stayed where the potentials put them, and those tagged 2 moved as one body. The undoped stacks' and crystalline oxides' values were calculated beforehand in the DFT code, with the same PAW files. A threshold shift is the vacuum step of a blank, which is the same stack with a layer of HfO₂, less this stack's. The blank's layer has as many cations as this one. What HSE06 adds to the blank is taken from a blank with eight. No cell was tested for whether bonds still join the silica to the hafnia.", "check_against_measurements": "At this dose the method failed its check. With La, Al and Y, mean shifts from the blank were 0.165 V off, where predicting no shift gives 0.166, though the three came out in the measured order. From the stack with no layer, which wasn't the check's zero, they were 0.05 V off. The measured values were interpolated or scaled from other doses, and the other elements and quantities are unchecked at this one. Measured with Al alone, in other stacks: +40 mV for each 10¹⁴/cm² (Suarez-Segovia et al., IEEE Electron Device Letters), and +0.12 V for 0.56 nm of its oxide (Zheng et al., IEEE Transactions on Electron Devices, 2022). No measured shift was compared for Be.", "limits": "There is no silicon channel, gate metal or fixed charge, and the layer was put at the interface by hand. The potentials have no explicit long-range electrostatics. PET-MAD's energies favour large dipoles more than r²SCAN's do, so it probably exaggerates differences between layers. The slab's free faces can set its gap. The melt's height is fixed by an assumed volume for each oxide, which the added thickness mostly repeats.", "note": "This is one small glass. Its step scatters from glass to glass by 0.6 to 1.2 V, depending on the layer, so only the mean of many is a prediction. A state's shares are as the DFT code divides it among the atoms, and another division would give other shares.", "zero_of_the_shifts": "The blank only adds HfO₂ to HfO₂, which should shift nothing, yet its vacuum step lies 0.21 ± 0.05 V from that of the stack with no layer, for an unknown cause. So the zero of these shifts is unsure by about that much, and those from the blank were mostly more negative than the measured ones.", "threshold_shift_of_all_cells_V": {"mean": 0.135, "standard_error": 0.071, "cells": 126, "mean_from_the_stack_with_no_layer": 0.341}, "r2SCAN": {"vacuum_step_hafnia_less_silica_eV": -0.698, "slab_gap_eV": 4.141, "highest_filled_state_shares": {"Si": 0.0, "O": 0.95, "Hf": 0.05, "Al": 0.0, "Be": 0.0}, "lowest_empty_state_shares": {"Si": 0.0, "O": 0.39, "Hf": 0.6, "Al": 0.0, "Be": 0.0}, "threshold_shift_V": -0.313, "largest_force_left_eV_per_angstrom": 0.544, "dopants": {"Al": {"effective_coordination_number": 3.95, "oxygen_bond_angstrom": 1.759, "share_of_its_oxygens_on_Si": 0.5, "share_of_its_oxygens_on_Hf": 0.5}, "Be": {"effective_coordination_number": 2.91, "oxygen_bond_angstrom": 1.567, "share_of_its_oxygens_on_Si": 0.5, "share_of_its_oxygens_on_Hf": 0.33}}, "Si_O_Si_bridges": 41, "oxygens_on_one_Si": 14, "O_O_bonds": 0}, "structure_from_the_learned_potentials": {"cell_angstrom": [10.5, 10.5, 27.0], "elements": "Si O Si Si Si O O O O Si O O Si O O O O O Si O O Si O O Si Si O Si O Si O O O O Si O O Si O Si O O O Si Si O Si Si Si O Si O O O Si O O O O O O O O Si O O O O O Si O O Hf O Hf O O O O O O Hf O O O Hf Hf O Hf O O Hf Hf Hf O O Hf O Hf O O Hf Hf Hf O Hf O O O Hf O O Hf Hf Hf O O O O O O Hf O O Hf O O O O O O O O O O Hf O O Hf Hf O O O O Al O O O Al Be O O Be", "tags": "000010011100010000011100110110011101101110000110110000111001101111001000221212122212212122222111211121122122221122122121122111222221111112111111111111111", "positions_angstrom": [[8.664, 9.329, 6.183], [10.185, 8.838, 6.122], [7.684, 6.596, 6.036], [7.259, 2.282, 8.462], [7.484, 7.74, 11.703], [2.057, 10.131, 6.104], [5.978, 1.662, 7.668], [2.086, 6.538, 11.415], [3.854, 8.417, 12.145], [2.757, 2.356, 9.063], [9.453, 3.037, 5.189], [3.985, 9.291, 7.579], [4.941, 5.082, 6.209], [10.068, 10.137, 9.746], [10.035, 4.465, 7.438], [1.264, 8.725, 8.168], [8.048, 9.364, 7.703], [1.68, 3.224, 8.235], [7.469, 8.053, 8.503], [10.469, 5.675, 12.338], [3.461, 7.543, 9.577], [0.192, 9.467, 15.093], [6.226, 5.941, 5.693], [8.746, 0.332, 5.573], [5.222, 4.313, 9.12], [2.834, 7.887, 11.038], [8.416, 2.32, 7.347], [9.099, 0.705, 10.485], [4.165, 3.118, 9.171], [5.539, 1.998, 6.122], [4.389, 0.881, 5.852], [10.1, 8.077, 15.787], [8.673, 7.687, 12.78], [7.851, 1.33, 9.629], [3.386, 0.126, 6.893], [2.169, 2.063, 10.505], [0.535, 4.928, 9.899], [2.026, 5.938, 6.057], [8.386, 0.265, 11.855], [5.009, 9.514, 11.715], [6.75, 3.709, 9.018], [6.88, 1.986, 5.2], [7.811, 8.13, 5.435], [4.512, 8.522, 8.88], [0.859, 4.606, 8.352], [9.876, 2.059, 11.053], [0.775, 5.007, 13.636], [1.22, 8.806, 6.546], [0.58, 6.165, 10.939], [5.069, 5.095, 10.512], [9.922, 4.499, 5.809], [8.8, 5.603, 5.414], [1.813, 5.718, 7.658], [5.887, 7.891, 8.362], [5.884, 4.971, 11.928], [2.224, 5.444, 14.2], [4.68, 0.384, 12.5], [4.932, 5.23, 7.813], [3.539, 5.602, 5.591], [1.739, 9.157, 10.845], [0.907, 2.445, 15.434], [0.9, 5.006, 5.293], [4.902, 9.604, 10.087], [0.595, 8.886, 9.645], [7.817, 8.056, 10.104], [7.437, 5.252, 14.876], [4.967, 3.49, 5.898], [1.839, 7.519, 5.804], [0.643, 9.112, 13.595], [8.409, 1.913, 5.776], [7.998, 6.759, 7.651], [3.024, 1.074, 8.137], [6.269, 5.147, 20.285], [7.381, 3.397, 19.994], [5.482, 10.399, 17.582], [10.102, 10.394, 19.797], [1.435, 10.102, 15.892], [7.712, 1.648, 21.808], [7.383, 0.016, 16.905], [4.903, 1.644, 21.76], [10.101, 3.39, 19.793], [3.605, 10.394, 21.384], [9.497, 0.193, 15.107], [2.133, 10.393, 19.992], [7.383, 10.399, 19.995], [7.404, 10.063, 15.104], [1.018, 1.644, 20.274], [2.871, 3.846, 16.908], [1.019, 8.644, 20.276], [2.461, 8.645, 21.806], [2.46, 1.647, 21.8], [8.857, 3.394, 21.382], [1.019, 5.143, 20.275], [0.924, 3.349, 17.237], [10.25, 5.376, 14.825], [4.412, 6.251, 16.054], [6.27, 8.648, 20.283], [3.747, 8.909, 17.587], [10.296, 6.955, 17.658], [8.609, 6.103, 17.099], [4.853, 10.397, 19.8], [4.827, 7.158, 17.711], [4.588, 3.067, 17.686], [8.856, 10.396, 21.383], [7.714, 5.145, 21.811], [2.186, 10.272, 17.663], [10.155, 1.645, 21.753], [4.904, 5.146, 21.759], [2.131, 6.894, 19.993], [6.267, 1.647, 20.284], [6.206, 8.499, 18.137], [9.142, 3.119, 16.638], [3.606, 6.893, 21.385], [3.603, 3.394, 21.384], [4.881, 1.358, 14.194], [10.1, 6.893, 19.793], [4.903, 8.644, 21.756], [3.373, 2.642, 14.326], [2.46, 5.144, 21.805], [6.872, 1.36, 13.971], [10.478, 7.454, 10.129], [8.859, 6.894, 21.384], [7.713, 8.65, 21.81], [1.156, 1.602, 18.141], [7.514, 4.466, 16.617], [5.997, 5.066, 18.055], [4.852, 6.895, 19.8], [10.155, 5.142, 21.75], [4.852, 3.394, 19.801], [2.132, 3.396, 19.988], [10.155, 8.64, 21.752], [4.916, 4.962, 13.209], [0.797, 5.291, 18.026], [0.962, 8.605, 18.178], [5.528, 3.393, 15.943], [3.916, 4.716, 14.88], [6.069, 1.757, 18.224], [7.381, 6.898, 20.0], [8.687, 6.771, 14.588], [7.989, 2.185, 12.503], [5.254, 10.398, 15.457], [3.743, 1.152, 17.426], [9.172, 2.769, 13.827], [6.825, 6.276, 11.849], [9.688, 2.051, 15.292], [6.415, 8.887, 12.194], [1.136, 3.505, 13.016], [7.381, 8.153, 15.175], [1.007, 2.276, 11.736], [1.292, 10.114, 12.747], [1.469, 1.074, 12.969], [6.753, 3.597, 11.941], [1.803, 2.339, 14.072]]}, "structure_after_r2SCAN": {"cell_angstrom": [10.5, 10.5, 27.0], "elements": "Si O Si Si Si O O O O Si O O Si O O O O O Si O O Si O O Si Si O Si O Si O O O O Si O O Si O Si O O O Si Si O Si Si Si O Si O O O Si O O O O O O O O Si O O O O O Si O O Hf O Hf O O O O O O Hf O O O Hf Hf O Hf O O Hf Hf Hf O O Hf O Hf O O Hf Hf Hf O Hf O O O Hf O O Hf Hf Hf O O O O O O Hf O O Hf O O O O O O O O O O Hf O O Hf Hf O O O O Al O O O Al Be O O Be", "tags": "000010011100010000011100110110011101101110000110110000111001101111001000221212122212212122222111211121122122221122122121122111222221111112111111111111111", "positions_angstrom": [[8.664, 9.329, 6.183], [10.185, 8.838, 6.122], [7.684, 6.596, 6.036], [7.259, 2.282, 8.462], [7.541, 7.796, 11.688], [2.057, 10.131, 6.104], [5.978, 1.662, 7.668], [2.026, 6.415, 11.314], [3.875, 8.149, 12.084], [2.804, 2.384, 9.043], [9.453, 3.037, 5.189], [3.985, 9.291, 7.579], [4.941, 5.082, 6.209], [10.081, 10.097, 9.67], [10.035, 4.465, 7.438], [1.264, 8.725, 8.168], [8.048, 9.364, 7.703], [1.68, 3.224, 8.235], [7.469, 8.053, 8.503], [10.377, 5.679, 12.398], [3.473, 7.465, 9.495], [0.395, 9.054, 14.576], [6.226, 5.941, 5.693], [8.746, 0.332, 5.573], [5.288, 4.364, 9.121], [2.839, 7.727, 10.96], [8.416, 2.32, 7.347], [9.062, 0.631, 10.394], [4.188, 3.198, 9.225], [5.539, 1.998, 6.122], [4.389, 0.881, 5.852], [10.277, 7.68, 15.272], [8.695, 8.057, 12.792], [7.777, 1.241, 9.58], [3.386, 0.126, 6.893], [2.208, 2.065, 10.457], [0.43, 4.915, 9.883], [2.026, 5.938, 6.057], [8.385, 0.116, 11.745], [4.897, 9.386, 11.754], [6.792, 3.727, 8.96], [6.88, 1.986, 5.2], [7.811, 8.13, 5.435], [4.512, 8.522, 8.88], [0.859, 4.606, 8.352], [9.817, 1.993, 10.892], [0.817, 4.79, 13.546], [1.22, 8.806, 6.546], [0.487, 6.128, 10.945], [5.345, 5.27, 10.439], [9.922, 4.499, 5.809], [8.8, 5.603, 5.414], [1.813, 5.718, 7.658], [5.887, 7.891, 8.362], [6.127, 4.963, 11.847], [2.293, 5.237, 13.962], [4.427, 0.182, 12.514], [4.932, 5.23, 7.813], [3.539, 5.602, 5.591], [1.817, 9.096, 10.752], [1.022, 1.974, 15.115], [0.9, 5.006, 5.293], [4.876, 9.539, 10.123], [0.596, 8.849, 9.626], [7.805, 8.068, 10.098], [7.644, 4.807, 14.524], [4.967, 3.49, 5.898], [1.839, 7.519, 5.804], [0.927, 8.73, 13.102], [8.409, 1.913, 5.776], [7.998, 6.759, 7.651], [3.024, 1.074, 8.137], [6.641, 4.668, 19.739], [7.752, 2.919, 19.448], [5.941, 9.921, 16.955], [10.474, 9.916, 19.251], [1.668, 9.643, 15.39], [8.083, 1.17, 21.262], [7.684, -0.33, 16.102], [5.274, 1.166, 21.214], [10.473, 2.912, 19.247], [3.976, 9.916, 20.838], [9.709, -0.278, 14.586], [2.504, 9.915, 19.446], [7.754, 9.921, 19.449], [7.523, 9.481, 14.305], [1.389, 1.166, 19.728], [3.099, 3.347, 16.514], [1.391, 8.166, 19.73], [2.832, 8.167, 21.26], [2.832, 1.168, 21.254], [9.228, 2.916, 20.836], [1.391, 4.665, 19.729], [1.123, 2.85, 16.896], [10.383, 5.049, 14.836], [4.559, 5.733, 15.741], [6.642, 8.17, 19.737], [4.108, 8.456, 17.093], [10.656, 6.466, 17.046], [8.828, 5.722, 16.765], [5.225, 9.919, 19.254], [5.172, 6.779, 17.199], [4.88, 2.664, 17.179], [9.228, 9.918, 20.837], [8.085, 4.667, 21.265], [2.521, 9.763, 17.093], [10.526, 1.167, 21.207], [5.275, 4.667, 21.213], [2.503, 6.416, 19.447], [6.638, 1.169, 19.738], [6.618, 8.077, 17.623], [9.435, 2.596, 16.453], [3.977, 6.415, 20.839], [3.974, 2.916, 20.838], [4.865, 1.032, 14.314], [10.471, 6.415, 19.247], [5.275, 8.166, 21.21], [3.365, 2.349, 13.916], [2.832, 4.666, 21.259], [6.76, 1.002, 13.62], [10.435, 7.452, 10.155], [9.231, 6.416, 20.838], [8.085, 8.172, 21.264], [1.595, 1.068, 17.647], [7.934, 4.04, 16.253], [6.336, 4.474, 17.515], [5.224, 6.416, 19.254], [10.526, 4.664, 21.204], [5.224, 2.916, 19.255], [2.504, 2.918, 19.442], [10.527, 8.161, 21.206], [5.035, 4.902, 12.992], [1.12, 4.818, 17.544], [1.337, 8.103, 17.612], [5.577, 2.863, 15.328], [3.955, 4.315, 14.518], [6.34, 1.3, 17.671], [7.753, 6.42, 19.454], [8.736, 6.435, 14.245], [7.923, 2.03, 12.431], [5.524, 9.678, 14.928], [4.149, 0.698, 16.47], [9.119, 2.411, 13.804], [7.221, 6.203, 11.993], [9.816, 1.473, 15.069], [6.352, 8.804, 12.235], [1.032, 3.348, 12.822], [7.379, 7.603, 14.977], [0.93, 2.133, 11.57], [1.451, 9.869, 12.308], [1.373, 0.834, 12.672], [6.938, 3.579, 11.77], [1.852, 1.965, 13.775]]}, "run_times": ["melt and quench of 2 cells with the learned potential PET-MAD, 64 runs (153 atoms): 2,022 to 5,559 s each on 4 vCPUs (AMD EPYC, Intel Xeon).", "r²SCAN relaxation, 128 runs (153 atoms): 87 to 717 s each on 16 vCPUs (AMD EPYC, Intel Xeon).", "HSE06 single point, 4 runs (153 atoms): 352 to 826 s each on 16 vCPUs (AMD EPYC, Intel Xeon)."]}